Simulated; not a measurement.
{"formula": "PdRh2Te4", "space_group": "C2/m", "property": "relaxed structure and formation energy", "method": {"name": "r²SCAN", "program": "dft", "known_error": "On compounds other than oxides and halides in our tests, it missed measured formation enthalpies by 0.06 eV per atom and volumes by 1.6% on average. Its competing phases and elements may have used any of our builds. Put on one zero, their energies agreed within 0.13 meV per atom in nine of ten, but about one magnetic run in fifty ended in another state."}, "notes": ["A learned potential took the relaxation's first steps, and DFT finished it. No distortion of lower symmetry was looked for, except any that an order of spins or orbitals brings, so the crystal may be unstable against one.", "The values with spin–orbit coupling rest on a further run, with no atom moved. All the others leave it out.", "The hull is built from a list of measured and predicted phases of these elements, in the same method. Most of those were relaxed by a learned potential and then loosely by DFT, which in a few left the potential's cell as it was.", "In our tests the cohesive energies of 22 transition metals missed by 0.4 eV per atom on average, and a compound carries its elements' errors in proportion.", "The states at the Fermi level are averaged over about 0.1 eV.", "A label such as Te1 counts that element's sites, in the structure's order.", "The formation energy is relative to fcc Pd (ferromagnetic in r²SCAN, unlike the real metal; the moments lower that metal by about 10 meV per Pd atom), fcc Rh and trigonal Te.", "Our list of phases has no other structure of this formula, so none was compared."], "values": {"formation_energy_eV_per_atom": -0.42, "energy_above_hull_meV_per_atom": 19, "cohesive_energy_eV_per_atom": 3.86, "band_gap_eV": 0.0, "states_at_fermi_level_per_eV_per_atom": 0.46, "unenhanced_sommerfeld_coefficient_mJ_per_K2_per_mol_of_atoms": 1.08, "density_g_per_cm3": 8.49, "volume_Å3_per_atom": 23.0, "magnetic_order": "none", "formation_energy_with_spin_orbit_eV_per_atom": -0.413, "band_gap_with_spin_orbit_eV": 0.0, "states_at_fermi_level_with_spin_orbit_per_eV_per_atom": 0.46, "dimensions_of_bonding": 3, "is_polar": false, "nearest_neighbours_Å": {"Rh–Te": 2.63, "Pd–Te": 2.79}, "neighbours": {"Pd": "6 Te at 2.79 Å and 2 Rh at 2.98 Å [PdTe₆ octahedron, angles 87 to 93°]", "Rh": "6 Te at 2.63 to 2.74 Å and 1 Pd at 2.98 Å [RhTe₆ octahedron, angles 80 to 101°]", "Te1": "3 Rh (2 at 2.63 and 1 at 2.67 Å) and 1 Pd at 2.79 Å", "Te2": "3 Rh (1 at 2.69 and 2 at 2.74 Å) and 2 Pd at 2.79 Å"}, "shortest_distances_of_other_pairs_Å": {"Rh–Rh": 3.85}, "lowest_mixture_of_other_formulas": [{"formula": "RhTe2", "space_group": "C2/m", "share_of_atoms": 0.429, "formation_energy_eV_per_atom": -0.469, "structure_is_by_analogy": true}, {"formula": "Rh3Te4", "space_group": "C2/m", "share_of_atoms": 0.333, "formation_energy_eV_per_atom": -0.429, "structure_is_from": "the Materials Project"}, {"formula": "Pd3Te2", "space_group": "R32", "share_of_atoms": 0.238, "formation_energy_eV_per_atom": -0.398, "structure_is_from": "OQMD"}], "energy_above_that_mixture_meV_per_atom": 19}, "structure": {"cell": {"a": 13.266, "b": 4.054, "c": 6.912, "beta": 119.99}, "sites": [["Pd", "2a", 0, 0, 0], ["Rh", "4i", 0.2588, 0, 0.2719], ["Te", "4i", 0.1279, 0, 0.4655], ["Te", "4i", 0.3613, 0, 0.0205]], "relaxed_in": "r²SCAN", "before_relaxation": {"source": "a calculated one from the Alexandria database", "space_group": "C2/m", "cell": {"a": 13.231, "b": 4.088, "c": 6.956, "beta": 120.22}, "sites": [["Pd", "2a", 0, 0, 0], ["Rh", "4i", 0.2594, 0, 0.2736], ["Te", "4i", 0.1259, 0, 0.465], ["Te", "4i", 0.3613, 0, 0.0212]]}}, "notes_on_the_results": {"notes": ["Through its 6 Te, Pd shares faces with 2 Rh, edges with 2 Pd, and corners with 12 Rh. Through its 6 Te, Rh shares a face with 1 Pd, edges with 6 Rh, and corners with 6 Pd.", "The RhTe₂ in the mixture lies 37 meV per atom below a measured form, which is in space group Pa-3 (COD 4124648).", "No lower state came from starting with parallel or opposed spins."]}, "run_times": {"relaxation_and_ground_state": ["The learned potential PET-MAD, first guess at the structure, which DFT may not use (7 atoms): 14 s on 4 vCPUs (AMD EPYC).", "r²SCAN single point, 9 runs (7 atoms): from 12 s (225 k-points, light settings) to 22 s (225 k-points, spin-polarised, light settings) on 4 vCPUs (AMD EPYC), summing to 2.4 min.", "r²SCAN single point, 5 runs: from 10 s (7 atoms, 560 k-points) to 27 s (14 atoms, 144 k-points, spin-polarised, light settings) on 16 vCPUs (AMD EPYC), summing to 91 s.", "r²SCAN relaxation (7 atoms, 240 k-points, 6 steps): 11 s on 16 vCPUs (AMD EPYC).", "r²SCAN single point with band energies (7 atoms, 288 k-points, bands at 372 k-points): 15 s on 16 vCPUs (AMD EPYC).", "r²SCAN single point with density of states (7 atoms, 135 k-points, 1,080-point k-mesh for the density of states): 10 s on 16 vCPUs (AMD EPYC).", "r²SCAN+SOC single point with density of states (7 atoms, 135 k-points, 1,080-point k-mesh for the density of states): 32 s on 16 vCPUs (AMD EPYC).", "Together these used 53 vCPU-minutes."]}}